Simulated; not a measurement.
{"material": "Hf0.5Zr0.5O2 with Sc on 6.25% of the cation sites and compensating vacancies on 1.56% of the O sites, as a (111) film at -2% biaxial strain", "series": ["Hf0.5Zr0.5O2 with 2 X on cation sites and 1 anion vacancy, in a cell of 32 formula units, as a (111) film at -2% strain: the element X changes", "Hf0.5Zr0.5O2 with 2 Sc on cation sites and 1 anion vacancy, in a cell of 32 formula units, as a (111) film: the strain changes", "Fluorite oxides with 2 Sc on cation sites and 1 anion vacancy, in a cell of 32 formula units, as a (111) film at -2% strain: the host changes", "Hf0.5Zr0.5O2 with 2n Sc on cation sites and n anion vacancies, in a cell of 32 formula units, as a (111) film at -2% strain: the number n changes"], "method": "Plane-wave PAW DFT in our DFT code, with static nuclei, in a neutral periodic cell of 32 formula units, Hf15Zr15Sc2O63. Structures were searched with the learned potential PET-MAD, which also proposed the steps, and relaxed on r²SCAN+rVV10's forces at the k-point (¼, ¼, ¼). Values in r²SCAN, PBEsol and LDA are each relaxed again in that functional, on its own lattice, and HSE06's are single points on the r²SCAN+rVV10 structures. Energies, gaps and charges are taken on four k-points that include Γ, after a search for lower electronic states, which also tries spin in the main method, and in the others if the gap is narrow. A gap is between the last filled and the first empty level there, a defect's included. The smooth cutoff is centred at 570 eV, or 510 eV in HSE06. The film is a bulk cell with no surfaces, whose plane is held at this strain from the same composition's stress-free polar phase (positive is tensile). It can stretch and shear out of that plane. The polar phase's long axis is a, its polar and spacer layers alternate along b, and its polar axis is c. Space groups are those of the pure oxides. The starting state was tested for a plateau by relaxing its atoms further, towards 0.001 eV/Å, and then its cell if they moved, and any fall of over 0.5 meV per formula unit was kept. The reversed states and any minimum on a route weren't tested so. The cations are in one fixed quasi-random arrangement. Coordinations are Hoppe's effective ones, with their weighted bond lengths. The dopants' and vacancies' sites aren't searched again in the reversed state, so it can differ in energy. Uniform reversal is a climbing elastic band on which the rows of anions along c are held in step, as is the ions' net shift along a and b. The atoms are otherwise free. A barrier is its top over the starting state. That top wasn't tested for a second unstable direction, so a lower way may lie beside it. The polarisation is half the charge that a reversal moves along c, by Berry phases. Those phases, and the images' and the reversed state's energies, are at (¼, ¼, ¼). The steepest slope is the field along c at which the band's own path would run downhill throughout. Nothing is relaxed in a field, so it only estimates the intrinsic coercive field. Real films switch by nuclei and moving walls, at lower fields. The free path holds no atoms, and its barrier depends on the cell's size. It was searched with PET-MAD, on which its way between the saddles rests. The other methods have only the saddle that is highest in the main one.", "known_errors": ["The checks against measurements give mean differences, for r²SCAN+rVV10 unless another method is named. Our marks were set beforehand. A value's is in brackets, and changes between compositions or stresses have to be within 50% of their size, with 80% going the right way.", "The polarisation by the tetragonal route, against spontaneous ones inferred from Y-doped HfO2 films: 12% off on 3 values (mark 20%). This met our marks.", "That polarisation, against √3 times the remanent one of (111) HfO2 films with Ce, Y or Zr: 2.1 times as large on 5 values (mark 20%); the changes are 46% off; 2 of 2 go the right way. This missed our marks. A remanent value counts only the part of a film that is polar and switches.", "The steepest slope of a uniform reversal's energy against its polarisation, on the route where it's least, against the coercive fields along c of (111) HfO2 films with Ce, Y or Zr: 7.7 times as large on 5 values (mark 50%). This missed our marks. Films switch by nuclei and moving walls.", "Barriers have no measured values. Other dopants weren't checked, nor the effects of vacancies or strain.", "VASP's r²SCAN+rVV10 differs by 4% on 22 barriers (of 74 meV per formula unit on average).", "In undoped crystals, on 24 barriers (of 106 meV per formula unit on average), the differences from the RPA are 5% for r²SCAN+rVV10, 7% for r²SCAN, 5% for PBEsol, 9% for LDA and 12% for HSE06.", "The free path is searched twice, the second time harder, and the lower sound one is kept. ", "Our DFT code warns that the Berry phases' mesh is coarse, but 2×2×4 k-points changed 15 polarisations by 0.3% at most.", "Another quasi-random arrangement of the dopants changed 48 uniform barriers by 11% on average, and 37 meV per formula unit at most."], "doubts": ["Some of these results are doubtful; see the notes after them."], "starting_state": {"r²SCAN+rVV10": {"a_b_c_A": [5.191, 5.001, 5.051], "angles_deg": [88.4, 88.5, 88.7], "volume_per_cation_site_A3": 32.75, "by_element": {"Sc": {"coordination": 6.3, "bond_A": 2.123, "bader_charge_e": 2.11}, "Hf": {"coordination": 6.7, "bond_A": 2.115, "bader_charge_e": 2.72}, "Zr": {"coordination": 6.7, "bond_A": 2.128, "bader_charge_e": 2.68}, "O": {"coordination": 3.4, "bond_A": 2.12, "bader_charge_e": -1.35}}, "mean_anion_shifts_from_fluorite_A": {"tetragonal_along_a": 0.334, "polar_along_c": 0.282, "antipolar_along_c": 0.278}, "mean_stress_in_the_plane_GPa": -8.2}, "gap_eV": {"r²SCAN+rVV10": 3.87, "HSE06": 5.01}}, "uniform_reversal": {"by the tetragonal structure": {"motion": "The threefold oxygens go back through their fluorite sites, and the same layers end polar.", "barrier_meV_per_formula_unit": {"r²SCAN+rVV10": 37.0, "r²SCAN": 35.9, "PBEsol": 34.3, "LDA": 32.8, "HSE06": 28.7}, "polarisation_uC_per_cm2": {"r²SCAN+rVV10": 53.4, "r²SCAN": 51.7, "PBEsol": 53.8, "LDA": 55.5}, "steepest_slope_as_a_field_there_and_back_MV_per_cm": {"r²SCAN+rVV10": [10.1, 9.3], "r²SCAN": [9.7, 8.5], "PBEsol": [10.0, 8.8], "LDA": [9.3, 8.9]}, "reversed_state's_energy_meV_per_formula_unit": {"r²SCAN+rVV10": 4.3, "r²SCAN": 4.4, "PBEsol": 3.8, "LDA": 3.7}, "r²SCAN+rVV10": {"band": "It began as a straight one by the undistorted tetragonal structure, since a band by way of the relaxed tetragonal minimum was higher.", "polarisation_normal_to_the_film_uC_per_cm2": 31.8, "anions'_mean_travel_against_the_cations_A": 0.564, "effective_charge_of_an_anion_over_that_travel_e": -1.97, "images": {"charge_switched_uC_per_cm2": [0.0, 6.5, 13.3, 20.4, 27.6, 39.5, 51.6, 61.7, 70.8, 78.9, 90.7, 99.7, 106.8], "energy_meV_per_formula_unit": [0.0, 6.0, 19.7, 31.9, 36.3, 28.1, 19.9, 25.8, 33.4, 37.1, 27.5, 10.8, 4.3], "largest_force_left_eV_per_A": 0.06}}, "top": {"r²SCAN+rVV10": {"a_b_c_A": [5.21, 5.043, 5.054], "angles_deg": [87.9, 88.3, 88.0], "volume_per_cation_site_A3": 33.14, "by_element": {"Sc": {"coordination": 6.0, "bond_A": 2.111, "bader_charge_e": 2.11}, "Hf": {"coordination": 6.4, "bond_A": 2.117, "bader_charge_e": 2.73}, "Zr": {"coordination": 6.4, "bond_A": 2.126, "bader_charge_e": 2.69}, "O": {"coordination": 3.3, "bond_A": 2.122, "bader_charge_e": -1.36}}, "mean_anion_shifts_from_fluorite_A": {"tetragonal_along_a": 0.29, "polar_along_c": -0.13, "antipolar_along_c": -0.116}, "mean_stress_in_the_plane_GPa": -5.4}, "gap_eV": {"r²SCAN+rVV10": 4.35, "HSE06": 5.5}}}, "with the layers changing roles": {"motion": "The spacer layers turn polar as the polar ones turn into spacers. Halfway is the Pbcn structure, or the tetragonal one where the antipolar shift vanishes.", "barrier_meV_per_formula_unit": {"r²SCAN+rVV10": 50.8, "r²SCAN": 49.0, "PBEsol": 48.1, "LDA": 47.0, "HSE06": 45.1}, "polarisation_uC_per_cm2": {"r²SCAN+rVV10": 54.6, "r²SCAN": 52.7, "PBEsol": 55.0, "LDA": 56.9}, "steepest_slope_as_a_field_there_and_back_MV_per_cm": {"r²SCAN+rVV10": [10.0, 9.1], "r²SCAN": [9.5, 8.5], "PBEsol": [9.6, 8.2], "LDA": [9.7, 8.3]}, "reversed_state's_energy_meV_per_formula_unit": {"r²SCAN+rVV10": 17.6, "r²SCAN": 17.9, "PBEsol": 18.7, "LDA": 19.9}, "antipolar_shift_near_halfway_A": {"r²SCAN+rVV10": 0.0, "r²SCAN": 0.0, "PBEsol": 0.0, "LDA": 0.0}, "r²SCAN+rVV10": {"polarisation_normal_to_the_film_uC_per_cm2": 32.5, "anions'_mean_travel_against_the_cations_A": 0.576, "effective_charge_of_an_anion_over_that_travel_e": -1.97, "images": {"charge_switched_uC_per_cm2": [0.0, 9.7, 19.9, 29.8, 38.8, 45.8, 52.1, 58.2, 65.5, 74.3, 82.0, 97.5, 109.1], "energy_meV_per_formula_unit": [0.0, 12.1, 30.8, 35.1, 28.1, 21.7, 19.7, 23.7, 34.3, 46.6, 50.9, 32.9, 17.6], "largest_force_left_eV_per_A": 0.04}}, "top": {"r²SCAN+rVV10": {"a_b_c_A": [5.193, 5.036, 5.053], "angles_deg": [88.0, 88.5, 88.3], "volume_per_cation_site_A3": 32.99, "by_element": {"Sc": {"coordination": 6.1, "bond_A": 2.123, "bader_charge_e": 2.12}, "Hf": {"coordination": 6.4, "bond_A": 2.11, "bader_charge_e": 2.73}, "Zr": {"coordination": 6.5, "bond_A": 2.127, "bader_charge_e": 2.69}, "O": {"coordination": 3.3, "bond_A": 2.121, "bader_charge_e": -1.36}}, "mean_anion_shifts_from_fluorite_A": {"tetragonal_along_a": 0.285, "polar_along_c": -0.142, "antipolar_along_c": 0.123}, "mean_stress_in_the_plane_GPa": -6.7}, "gap_eV": {"r²SCAN+rVV10": 4.25, "HSE06": 5.38}}}, "across the cation planes": {"motion": "The threefold oxygens go on through a plane of cations, by the Pbcm structure. That moves charge the opposite way to the other two routes.", "barrier_meV_per_formula_unit": {"r²SCAN+rVV10": 136.9, "r²SCAN": 148.8, "LDA": 131.1, "HSE06": 164.6}, "polarisation_uC_per_cm2": {"r²SCAN+rVV10": 65.7, "r²SCAN": 66.8, "PBEsol": 65.6, "LDA": 65.7}, "steepest_slope_as_a_field_there_and_back_MV_per_cm": {"r²SCAN+rVV10": [16.1, 15.5], "r²SCAN": [16.8, 16.5], "LDA": [18.4, 18.6]}, "reversed_state's_energy_meV_per_formula_unit": {"r²SCAN+rVV10": 8.9, "r²SCAN": 8.8, "PBEsol": 8.6, "LDA": 8.9}, "no_field": "In PBEsol the band takes another way, or is too irregular for one.", "r²SCAN+rVV10": {"polarisation_normal_to_the_film_uC_per_cm2": 39.1, "anions'_mean_travel_against_the_cations_A": 0.678, "effective_charge_of_an_anion_over_that_travel_e": -2.01, "images": {"charge_switched_uC_per_cm2": [0.0, 7.4, 17.7, 31.2, 48.3, 68.1, 85.2, 100.8, 114.2, 124.2, 131.5], "energy_meV_per_formula_unit": [0.0, 7.6, 36.4, 79.3, 119.7, 137.1, 120.8, 79.3, 37.9, 14.8, 8.9], "largest_force_left_eV_per_A": 0.06}}, "top": {"r²SCAN+rVV10": {"a_b_c_A": [5.212, 4.968, 4.98], "angles_deg": [89.6, 89.0, 88.8], "volume_per_cation_site_A3": 32.23, "by_element": {"Sc": {"coordination": 5.5, "bond_A": 2.082, "bader_charge_e": 2.1}, "Hf": {"coordination": 6.2, "bond_A": 2.103, "bader_charge_e": 2.71}, "Zr": {"coordination": 6.2, "bond_A": 2.119, "bader_charge_e": 2.67}, "O": {"coordination": 3.1, "bond_A": 2.099, "bader_charge_e": -1.35}}, "mean_anion_shifts_from_fluorite_A": {"tetragonal_along_a": 0.362, "polar_along_c": 0.624, "antipolar_along_c": 0.624}, "mean_stress_in_the_plane_GPa": -6.0}, "gap_eV": {"r²SCAN+rVV10": 3.68, "HSE06": 4.81}}}}, "easiest_uniform_route": {"r²SCAN+rVV10": "by the tetragonal structure", "r²SCAN": "by the tetragonal structure", "LDA": "by the tetragonal structure", "HSE06": "by the tetragonal structure"}, "lowest_free_path_found": {"search": "PET-MAD relaxed 14 paths, towards 3 reversed states. The one that was kept, by its r²SCAN+rVV10 top, began as the route by the tetragonal structure, taken as a moving front. It has 3 high summits in PET-MAD, of which r²SCAN+rVV10 refined 1.", "barrier_meV_per_formula_unit": {"r²SCAN+rVV10": 29.1, "r²SCAN": 26.1, "PBEsol": 25.9, "LDA": 24.9, "HSE06": 20.1}, "r²SCAN+rVV10": {"barrier_eV_per_cell": 0.93, "barrier_over_the_lowest_uniform_one": 0.79, "rows_of_oxygen_at_the_top": {"under a fifth of the way": 0, "on their way": 4, "over four fifths of the way": 4}}, "top": {"r²SCAN+rVV10": {"a_b_c_A": [5.22, 5.044, 5.057], "angles_deg": [87.9, 88.1, 87.9], "volume_per_cation_site_A3": 33.23, "by_element": {"Sc": {"coordination": 6.1, "bond_A": 2.116, "bader_charge_e": 2.11}, "Hf": {"coordination": 6.5, "bond_A": 2.116, "bader_charge_e": 2.73}, "Zr": {"coordination": 6.5, "bond_A": 2.127, "bader_charge_e": 2.69}, "O": {"coordination": 3.3, "bond_A": 2.122, "bader_charge_e": -1.36}}, "mean_anion_shifts_from_fluorite_A": {"tetragonal_along_a": 0.309, "polar_along_c": -0.166, "antipolar_along_c": -0.156}, "mean_stress_in_the_plane_GPa": -5.2}, "gap_eV": {"r²SCAN+rVV10": 4.25, "HSE06": 5.42}}}, "changes": {"from": "Hf0.5Zr0.5O2 with Sc on 6.25% of the cation sites and compensating vacancies on 1.56% of the O sites, as a (111) film at 0% biaxial strain", "the barrier to uniform reversal by the tetragonal structure, in meV per formula unit": {"r²SCAN+rVV10": -11.3, "r²SCAN": -12.7, "PBEsol": -11.9, "LDA": -10.0, "HSE06": -18.1, "methods_agree_on_the_sign": "yes"}, "the barrier to uniform reversal with the layers changing roles, in meV per formula unit": {"r²SCAN+rVV10": -2.4, "r²SCAN": -3.6, "PBEsol": -2.7, "LDA": -1.5, "HSE06": -6.1, "methods_agree_on_the_sign": "too close to tell"}, "the barrier to uniform reversal across the cation planes, in meV per formula unit": {"r²SCAN+rVV10": -14.5, "r²SCAN": -12.3, "LDA": -20.9, "HSE06": -13.2, "methods_agree_on_the_sign": "yes among these, but there is no value in PBEsol"}, "the barrier on the lowest free path found, in meV per formula unit": {"r²SCAN+rVV10": -15.9, "r²SCAN": -19.7, "PBEsol": -17.0, "LDA": -13.8, "HSE06": -23.8, "methods_agree_on_the_sign": "yes"}, "the polarisation that reverses by the tetragonal structure, in μC/cm²": {"r²SCAN+rVV10": 3.3, "r²SCAN": 3.3, "PBEsol": 3.1, "LDA": 2.9, "methods_agree_on_the_sign": "yes"}, "the polarisation that reverses across the cation planes, in μC/cm²": {"r²SCAN+rVV10": -1.1, "r²SCAN": -1.0, "PBEsol": -0.9, "LDA": -0.9, "methods_agree_on_the_sign": "yes"}}, "r²SCAN+rVV10_structure_at_the_top_by_the_tetragonal_structure": {"cell_A": [[10.416, 0.206, 0.159], [0.144, 10.085, 0.159], [0.144, 0.206, 10.104]], "fractional_positions": {"Sc": "0.9837 0.0039 0.0306; 0.2523 0.5213 0.2944", "Hf": "0.9929 0.0070 0.5255; 0.0076 0.2439 0.7806; 0.9936 0.5009 0.5202; 0.0062 0.7482 0.2713; 0.2360 0.2526 0.5274; 0.2369 0.7464 0.5304; 0.5083 0.2399 0.2817; 0.4968 0.2475 0.7725; 0.5098 0.5124 0.0122; 0.4876 0.4971 0.5169; 0.5067 0.7393 0.2767; 0.7657 0.0161 0.7817; 0.7344 0.2503 0.0319; 0.7443 0.2518 0.5324; 0.7421 0.7568 0.0290", "Zr": "0.0055 0.2466 0.2708; 0.9913 0.5048 0.0309; 0.0109 0.7452 0.7821; 0.2606 0.0100 0.2800; 0.2577 0.9976 0.7761; 0.2321 0.2275 0.0148; 0.2618 0.5045 0.7850; 0.2447 0.7461 0.0341; 0.4966 0.0015 0.0173; 0.4898 0.0032 0.5238; 0.5030 0.7461 0.7631; 0.7629 0.0083 0.2828; 0.7592 0.5075 0.2830; 0.7668 0.5157 0.7793; 0.7504 0.7546 0.5279", "O": "0.1353 0.1099 0.1503; 0.1079 0.1252 0.3996; 0.1440 0.1116 0.6463; 0.1096 0.1089 0.9010; 0.1065 0.3612 0.1254; 0.1542 0.3740 0.3866; 0.0803 0.3546 0.6263; 0.1627 0.3478 0.8652; 0.1419 0.6145 0.1542; 0.1065 0.6294 0.4057; 0.1476 0.6096 0.6514; 0.1130 0.6072 0.9032; 0.0859 0.8559 0.1226; 0.1642 0.8681 0.3811; 0.0864 0.8598 0.6288; 0.1711 0.8441 0.8706; 0.3858 0.1555 0.1463; 0.3568 0.1383 0.4018; 0.3940 0.1300 0.6516; 0.3569 0.1234 0.8946; 0.4064 0.3924 0.3690; 0.3380 0.3810 0.6355; 0.4021 0.3779 0.9083; 0.3952 0.6147 0.1514; 0.3586 0.6435 0.4033; 0.3969 0.6237 0.6503; 0.3648 0.6294 0.9002; 0.3343 0.8961 0.1239; 0.4207 0.8980 0.3683; 0.3407 0.8805 0.6266; 0.4165 0.8875 0.8750; 0.6378 0.1116 0.1513; 0.6118 0.1124 0.4034; 0.6433 0.1217 0.6547; 0.6048 0.1381 0.9036; 0.5710 0.3582 0.1293; 0.6582 0.3557 0.3766; 0.5842 0.3620 0.6292; 0.6568 0.3858 0.8894; 0.6465 0.6132 0.1465; 0.6066 0.6101 0.4001; 0.6489 0.6214 0.6499; 0.6147 0.6387 0.8989; 0.5787 0.8506 0.1225; 0.6664 0.8501 0.3660; 0.5906 0.8623 0.6225; 0.6613 0.8859 0.8882; 0.8859 0.1411 0.1514; 0.8579 0.1358 0.4030; 0.8970 0.1413 0.6489; 0.8532 0.1481 0.8986; 0.8358 0.3915 0.1272; 0.9100 0.3899 0.3776; 0.8313 0.3990 0.6238; 0.9191 0.3985 0.8750; 0.8934 0.6370 0.1517; 0.8576 0.6330 0.3992; 0.9018 0.6394 0.6478; 0.8609 0.6427 0.9022; 0.8337 0.8922 0.1298; 0.9156 0.8911 0.3808; 0.8332 0.9032 0.6238; 0.9173 0.8989 0.8718"}}, "notes_on_the_results": {"doubts": ["In PBEsol the band across the cation planes settled on another way than in r²SCAN+rVV10, so its top (136.4 meV per formula unit) isn't counted as this route's barrier.", "On the free path HSE06 has only a point at the r²SCAN+rVV10 top, and is much lower there. Its own top may lie elsewhere on that path and be higher."]}, "run_times": ["tighter r²SCAN+rVV10 relaxations of the phases in our DFT code, 6 runs (95 atoms): 54 to 434 s each on 8 vCPUs (AMD EPYC, Intel Xeon).", "one route's r²SCAN+rVV10 relaxations and elastic bands in our DFT code, with starts and steps from PET-MAD, 4 runs (95 atoms): 565 to 3,695 s each on 8 vCPUs (AMD EPYC, Intel Xeon).", "a search for paths with PET-MAD, and its r²SCAN+rVV10 saddles in our DFT code, 2 runs (95 atoms): 1,264 to 1,470 s each on 16 vCPUs (AMD EPYC, Intel Xeon).", "r²SCAN+rVV10 single points in our DFT code, with a search for lower electronic states and Bader charges (95 atoms): 2,153 s on 8 vCPUs (AMD EPYC).", "the phases, bands and saddle relaxed again in r²SCAN, in our DFT code, with steps from PET-MAD (95 atoms): 1,711 s on 8 vCPUs (AMD EPYC).", "tighter r²SCAN relaxations of the phases in our DFT code (95 atoms): 910 s on 8 vCPUs (Intel Xeon).", "r²SCAN single points in our DFT code, with a search for lower electronic states (95 atoms): 1,820 s on 8 vCPUs (Intel Xeon).", "the phases, bands and saddle relaxed again in PBEsol, in our DFT code, with steps from PET-MAD (95 atoms): 2,235 s on 8 vCPUs (AMD EPYC).", "tighter PBEsol relaxations of the phases in our DFT code (95 atoms): 269 s on 8 vCPUs (AMD EPYC).", "PBEsol single points in our DFT code, with a search for lower electronic states (95 atoms): 168 s on 8 vCPUs (AMD EPYC).", "the phases, bands and saddle relaxed again in LDA, in our DFT code, with steps from PET-MAD (95 atoms): 1,730 s on 8 vCPUs (AMD EPYC).", "tighter LDA relaxations of the phases in our DFT code (95 atoms): 220 s on 8 vCPUs (Intel Xeon).", "LDA single points in our DFT code, with a search for lower electronic states (95 atoms): 227 s on 8 vCPUs (Intel Xeon).", "HSE06 single points in our DFT code, with a search for lower electronic states (95 atoms): 2,069 s on 16 vCPUs (AMD EPYC).", "r²SCAN+rVV10 single points in our DFT code, with a search for lower electronic states and Berry phases (95 atoms): 1,580 s on 8 vCPUs (AMD EPYC).", "r²SCAN single points in our DFT code, with a search for lower electronic states and Berry phases (95 atoms): 2,932 s on 8 vCPUs (Intel Xeon).", "PBEsol single points in our DFT code, with a search for lower electronic states and Berry phases (95 atoms): 493 s on 8 vCPUs (AMD EPYC).", "LDA single points in our DFT code, with a search for lower electronic states and Berry phases (95 atoms): 656 s on 8 vCPUs (Intel Xeon)."]}